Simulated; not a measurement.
{"formula": "Na2CeS3", "space_group": "C2/m", "property": "orbital make-up of the electronic states", "method": {"name": "r²SCAN, with Löwdin's projections of the states", "program": "our DFT code", "known_error": "In our tests on 61 crystals, our DFT code and VASP agreed within 0.05 eV on a centre and 1 point on a share nine times in ten, but another choice of orbitals often changes a share by 10 to 60% of itself, and typically moves a centre by 0.1 eV, or by 0.3 for an early metal's d and 0.7 for a metal's p."}, "notes": ["Our DFT code projects the states on free atoms' orbitals, made orthogonal by Löwdin's method, and our own script averages over energy, so counts and shares are approximate.", "A shell's centre is the mean energy of the middle 80% of its filled states, over all its element's atoms, and its marks are the means around their 10% and 90% points. Its count includes its share of the bonds, so a formally empty shell has one too.", "Energies are from the valence-band top, and states are counted down to −12 eV, or −17 for Ce 5d and S 3p. A shell may have gaps between its marks, so its centre is a mean and needn't be a level. Weight in a distant band can pull a mark far out, and the centre too.", "The shares of the highest filled and the lowest empty state are means over any states that are degenerate with them. Those within 0.3 eV can differ, since a flatter band nearby can outweigh that state.", "The rest of the states lies in shells that aren't named, such as most elements' outer s, or in no orbital, as between the atoms. Most metals' empty p shells aren't projected on, so their neighbours' counts and shares take in part of that weight.", "The d shell of Ce is wide enough to take in part of the neighbours' states, so its weight in the filled states can be too high.", "These states are calculated without spin–orbit coupling, which would split Ce 4f.", "The remaining notes are on the crystal's structure and ground state.", "r²SCAN leaves the 4f electron of trivalent Ce at the Fermi level, which can make an insulator a metal. A partly filled 4f shell has several states in r²SCAN, and a calculation can end in one that is up to 0.1 eV per atom above the lowest.", "The gap in r²SCAN is typically 20 to 30% too narrow, by our tests."], "caution": "The crystal's structure or ground state is in some doubt; see the notes after the results.", "structure": {"cell": {"a": 7.043, "b": 12.189, "c": 6.96, "beta": 109.84}, "sites": [["Na", "2a", 0, 0, 0], ["Na", "2d", 0, 0.5, 0.5], ["Na", "4g", 0, 0.3399, 0], ["Ce", "4h", 0, 0.1673, 0.5], ["S", "4i", 0.2239, 0, 0.7322], ["S", "8j", 0.2454, 0.1772, 0.2699]], "relaxed_in": "r²SCAN", "starting_structure": "a calculated one, made by putting other elements into a structure from the Materials Project or the Crystallography Open Database and relaxing it with the learned potential PET-OMat"}, "values": {"filled_shells": {"Ce 5d": {"electrons_per_atom": 2.2, "centre_eV": null, "lower_mark_eV": null, "upper_mark_eV": -0.8}, "Ce 4f": {"electrons_per_atom": 1.0, "centre_eV": -0.41, "lower_mark_eV": -1.2, "upper_mark_eV": -0.1}, "S 3p": {"electrons_per_atom": 4.8, "centre_eV": -1.01, "lower_mark_eV": -2.1, "upper_mark_eV": -0.2}}, "shares_within_0.3_eV_of_the_valence_band_top_percent": {"S 3p": 83, "Ce 4f": 13, "Ce 5d": 1, "the rest": 2}, "shares_within_0.3_eV_of_the_conduction_band_bottom_percent": {"Ce 4f": 97, "S 3p": 2, "Ce 5d": 1, "the rest": 1}, "shares_of_the_highest_filled_state_percent": {"S 3p": 83, "Ce 4f": 15, "Ce 5d": 1, "the rest": 2}, "shares_of_the_lowest_empty_state_percent": {"Ce 4f": 100}}, "ground_state": {"method": "r²SCAN", "program": "our DFT code", "energy_above_hull_meV_per_atom": 0, "magnetic_order": "none"}, "notes_on_the_results": {"notes": ["Part of Ce 5d lies far down, among the s bands, which pull its lower mark down to −10.8 eV, and can pull its centre too, which comes out at −2.75 eV, so neither is given as a value.", "The remaining notes are on the crystal's structure and ground state.", "Its Ce comes out tetravalent, with no moment, which is doubtful in a compound without N, O, F or Cl: in our tests Ce was trivalent in all 30 such compounds that had a gap and a measured structure, though most of their formulas ask for that. So the real crystal, if it exists, may have moments on Ce, and then a narrower gap or none, whatever the method's usual error."]}, "run_times": {"this_property": ["Our DFT code, r²SCAN single point with density of states (12 atoms, 100 k-points, 900-point k-mesh for the density of states): 30 s on 16 vCPUs (AMD EPYC)."]}}